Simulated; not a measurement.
{"formula": "YScMg2", "space_group": "P4/mmm", "property": "Bader charges", "method": {"name": "r²SCAN, with Bader's analysis of the density", "program": "our DFT code", "known_error": "In our tests on over 100 crystals, our DFT code's and VASP's mean charges of an element differed by 0.01 e in the median, and by about 0.3 e at most, in perchlorates, where our DFT code's match a calculation with all the electrons."}, "notes": ["A Bader charge is not an oxidation state: in a salt it's usually smaller, and in an alloy it also counts how the atoms share the space.", "Our own script averages the atoms' charges, and gives any maximum of the density on a bond between two like atoms of a non-metal or metalloid to those atoms.", "Electrons between the atoms, as in an electride, count as an atom's unless the density has a maximum there."], "caution": "The crystal's structure or ground state is in some doubt; see the notes after the results.", "structure": {"cell": {"a": 3.7, "c": 7.458}, "sites": [["Y", "1a", 0, 0, 0], ["Sc", "1b", 0, 0, 0.5], ["Mg", "2h", 0.5, 0.5, 0.2699]], "relaxed_in": "r²SCAN", "starting_structure": "a calculated one from the Alexandria database"}, "values": {"mean_charges_e": {"Y": 1.0, "Sc": 0.88, "Mg": -0.94}, "mean_basin_volumes_Å3": {"Y": 23.4, "Sc": 19.1, "Mg": 29.8}}, "ground_state": {"method": "r²SCAN", "program": "our DFT code", "energy_above_hull_meV_per_atom": 12, "magnetic_order": "ferromagnetic", "kind_of_order_is_decided_in_this_method": false}, "notes_on_the_results": {"notes": ["The remaining notes are on the crystal's structure and ground state.", "The magnetic order is undecided, since the lowest states are too close to rank with confidence. DFT often gives a metal weak moments that the real one lacks, so this one's may not be real."]}, "run_times": {"this_property": ["Our DFT code, r²SCAN single point with Bader charges (4 atoms, 2,400 k-points, spin-polarised): 8.2 min on 4 vCPUs (AMD EPYC)."]}}